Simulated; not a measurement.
{"material": "amorphous SiO₂/largely crystalline HfO₂ with an oxide layer of Ce", "family": "dipole layers between amorphous silica and largely crystalline hafnia", "design": {"dopant": "Ce", "codopant": null, "share": 50}, "added_cations_1e14_per_cm2": {"Ce": 7.26}, "method": "Learned potentials made this structure. NEP89 quenched the two films, and PET-MAD relaxed them, and then, with every mass set to 25 u, melted the middle of the stack at 5000 K, held it at 3200 K for 4.5 ps, cooled it to 1400 K in 9 ps and then to 100 K, and relaxed it. r²SCAN at 500 eV (PAW, Γ point, dipole correction) then relaxed it for up to 12 steps, towards 0.12 eV/Å. Atoms tagged 0 stayed where the potentials put them, and those tagged 2 moved as one body. The undoped stacks' and crystalline oxides' values were calculated beforehand in the DFT code, with the same PAW files. A threshold shift is the vacuum step of a blank, which is the same stack with a layer of HfO₂, less this stack's.", "check_against_measurements": "This method missed its check: for six elements, differences between mean shifts were 0.32 V off, where 0.25 was allowed and predicting no change gives 0.44. That supports a large change's direction, and not its size. The other quantities are unchecked. No measured shift was compared for Ce.", "limits": "There is no silicon channel, gate metal or fixed charge, and the layer was put at the interface by hand. The potentials have no explicit long-range electrostatics. PET-MAD's energies favour large dipoles more than r²SCAN's do, so it probably exaggerates differences between layers. The slab's free faces can set its gap. The melt's height is fixed by an assumed volume for each oxide, which the added thickness mostly repeats.", "note": "This is one small glass. Its step scatters from glass to glass by 0.6 to 1.2 V, depending on the layer, so only the mean of many is a prediction. A state's shares are as the DFT code divides it among the atoms, and another division would give other shares.", "zero_of_the_shifts": "The blank only adds HfO₂ to HfO₂, which should shift nothing, yet its vacuum step lies 0.26 ± 0.05 V from that of the stack with no layer, for an unknown cause. So the zero of these shifts is unsure by about that much, and those from the blank were mostly more negative than the measured ones.", "threshold_shift_of_all_cells_V": {"mean": -0.481, "standard_error": 0.057, "cells": 124, "mean_from_the_stack_with_no_layer": -0.22}, "r2SCAN": {"vacuum_step_hafnia_less_silica_eV": -1.348, "slab_gap_eV": 1.688, "highest_filled_state_shares": {"O": 0.88, "Si": 0.03, "Hf": 0.0, "Ce": 0.09}, "lowest_empty_state_shares": {"O": 0.04, "Si": 0.0, "Hf": 0.0, "Ce": 0.95}, "threshold_shift_V": -0.048, "largest_force_left_eV_per_angstrom": 0.06, "dopants": {"Ce": {"effective_coordination_number": 5.44, "oxygen_bond_angstrom": 2.254, "share_of_its_oxygens_on_Si": 0.27, "share_of_its_oxygens_on_Hf": 0.57}}, "Si_O_Si_bridges": 44, "oxygens_on_one_Si": 8, "O_O_bonds": 0}, "structure_from_the_learned_potentials": {"cell_angstrom": [10.5, 10.5, 30.0], "elements": "O O Si O Si O O O O O Si Si O O O O O O O Si O O Si O O O O O Si O O O O Si O Si O Si O O Si O O O Si O O O Si O Si Si Si Si Si O O O O O O O O O Si Si Si Si O Si O Si O O O Hf O O O O O O O Hf Hf O O O O O Hf Hf O O O O O O Hf Hf O O Hf O Hf O O Hf Hf O Hf Hf O O Hf O Hf O O Hf O O O O O O Hf O Hf O O Hf O O O Hf O Hf Hf O O Hf Hf O O O Ce Ce O O O O Ce O O O Ce Ce O O O Ce Ce O Ce O O O", "tags": "111011001000011111000100110010101011101010011011010000000011000001111111212212121112222111212211112111111221122112221222212122221122111211222112111111111111111111111111", "positions_angstrom": [[1.99, 4.466, 12.883], [10.265, 3.956, 9.621], [2.019, 0.63, 9.755], [2.556, 7.418, 8.956], [10.246, 2.736, 10.716], [9.24, 0.216, 18.875], [2.048, 0.667, 8.129], [3.734, 3.728, 6.195], [1.568, 9.594, 10.079], [0.396, 8.59, 7.911], [4.088, 7.032, 8.606], [5.14, 9.681, 7.077], [4.251, 5.845, 7.518], [4.848, 1.542, 12.712], [7.179, 8.314, 13.182], [7.732, 4.026, 12.633], [0.25, 7.282, 10.152], [0.19, 6.994, 12.778], [7.866, 5.01, 7.806], [4.957, 4.532, 6.88], [5.914, 10.472, 8.278], [8.131, 0.096, 9.542], [1.022, 4.642, 8.769], [4.654, 8.32, 7.816], [6.052, 1.794, 10.421], [6.654, 8.928, 10.583], [7.579, 8.41, 8.107], [7.849, 2.363, 8.546], [9.121, 3.495, 13.31], [9.134, 9.117, 6.035], [8.723, 2.316, 14.355], [1.551, 3.405, 7.857], [7.089, 4.372, 10.133], [1.189, 8.236, 9.26], [5.843, 7.291, 14.997], [9.818, 7.299, 11.468], [4.711, 8.052, 12.475], [7.139, 3.821, 8.626], [3.515, 5.996, 11.787], [9.204, 5.132, 5.663], [2.793, 4.587, 11.478], [6.347, 9.361, 6.001], [3.873, 10.435, 6.404], [2.065, 4.884, 10.002], [5.621, 8.339, 13.782], [7.524, 7.031, 5.92], [6.162, 5.938, 12.032], [0.922, 1.676, 10.36], [2.306, 0.413, 6.545], [3.483, 0.963, 10.386], [7.704, 5.474, 6.258], [7.001, 9.549, 9.101], [0.225, 5.644, 6.051], [2.143, 3.384, 6.315], [7.676, 8.526, 6.482], [5.615, 3.677, 8.097], [6.231, 4.824, 5.851], [2.024, 1.841, 5.812], [4.997, 6.86, 9.906], [10.331, 3.249, 12.259], [0.423, 7.21, 5.595], [0.58, 5.734, 7.645], [1.295, 9.807, 5.88], [1.266, 4.502, 5.486], [0.193, 8.676, 6.32], [4.873, 6.756, 11.515], [7.442, 5.134, 11.484], [7.598, 1.566, 9.944], [8.686, 6.141, 11.32], [7.619, 9.266, 11.904], [3.893, 3.417, 11.148], [4.572, 1.922, 11.174], [9.243, 6.822, 22.679], [9.348, 7.93, 18.89], [7.494, 9.575, 24.452], [5.746, 8.286, 24.073], [4.039, 8.262, 17.088], [2.248, 4.302, 22.489], [3.622, 0.998, 17.018], [3.998, 1.892, 24.511], [7.624, 4.68, 16.194], [1.899, 7.97, 18.57], [7.523, 5.428, 20.81], [9.25, 3.043, 24.077], [0.495, 0.458, 22.978], [5.752, 4.294, 22.492], [0.499, 1.892, 24.506], [7.526, 8.153, 20.602], [0.482, 0.188, 20.818], [9.376, 2.731, 18.741], [9.244, 8.287, 24.071], [9.272, 4.063, 20.365], [3.991, 9.576, 24.447], [7.495, 7.134, 24.499], [4.021, 2.856, 20.589], [5.266, 2.68, 15.432], [4.07, 5.384, 20.705], [4.018, 0.148, 20.796], [7.495, 5.703, 22.973], [9.245, 9.336, 20.386], [7.47, 0.183, 20.813], [8.773, 2.102, 10.881], [5.757, 9.233, 20.389], [7.228, 10.436, 15.87], [2.2, 9.222, 20.402], [3.993, 7.136, 24.499], [3.995, 4.331, 24.444], [2.306, 4.01, 20.367], [0.428, 6.697, 19.279], [0.491, 9.577, 24.443], [3.994, 5.705, 22.973], [3.99, 1.332, 19.108], [2.169, 0.05, 18.881], [7.5, 1.89, 24.514], [3.996, 0.458, 22.985], [0.497, 4.333, 24.44], [6.023, 3.722, 16.95], [5.749, 9.545, 22.494], [2.246, 6.824, 22.675], [5.75, 3.04, 24.079], [2.248, 1.572, 22.69], [0.594, 1.673, 16.936], [5.745, 6.818, 22.682], [0.555, 2.909, 20.554], [2.243, 9.548, 22.489], [9.248, 4.297, 22.489], [2.248, 3.044, 24.075], [5.749, 1.569, 22.697], [5.758, 4.051, 20.358], [7.586, 7.388, 17.022], [9.246, 1.573, 22.693], [7.497, 0.455, 22.986], [0.449, 5.423, 20.88], [7.545, 2.25, 17.1], [5.827, 0.05, 18.779], [2.244, 8.288, 24.068], [5.158, 9.707, 14.511], [7.565, 1.454, 19.029], [0.495, 5.707, 22.967], [7.5, 4.331, 24.447], [9.24, 9.548, 22.492], [0.512, 1.454, 19.071], [7.63, 6.749, 19.051], [0.496, 7.137, 24.495], [5.862, 7.843, 18.831], [9.599, 4.71, 14.29], [1.085, 5.953, 14.366], [3.942, 6.596, 18.641], [2.056, 5.389, 18.888], [5.634, 2.623, 18.721], [1.929, 8.062, 15.318], [7.514, 2.893, 20.464], [6.058, 9.073, 16.724], [9.315, 5.392, 18.821], [6.082, 5.212, 18.662], [0.516, 8.117, 20.753], [6.392, 1.206, 14.181], [9.47, 3.131, 16.39], [2.348, 2.633, 18.74], [10.01, 6.876, 15.617], [4.066, 4.485, 17.052], [2.27, 9.372, 16.679], [8.105, 6.519, 15.133], [9.12, 8.76, 11.566], [2.75, 2.918, 16.383], [3.918, 8.147, 20.377], [1.135, 4.199, 15.934], [7.417, 0.251, 12.462]]}, "structure_after_r2SCAN": {"cell_angstrom": [10.5, 10.5, 30.0], "elements": "O O Si O Si O O O O O Si Si O O O O O O O Si O O Si O O O O O Si O O O O Si O Si O Si O O Si O O O Si O O O Si O Si Si Si Si Si O O O O O O O O O Si Si Si Si O Si O Si O O O Hf O O O O O O O Hf Hf O O O O O Hf Hf O O O O O O Hf Hf O O Hf O Hf O O Hf Hf O Hf Hf O O Hf O Hf O O Hf O O O O O O Hf O Hf O O Hf O O O Hf O Hf Hf O O Hf Hf O O O Ce Ce O O O O Ce O O O Ce Ce O O O Ce Ce O Ce O O O", "tags": "111011001000011111000100110010101011101010011011010000000011000001111111212212121112222111212211112111111221122112221222212122221122111211222112111111111111111111111111", "positions_angstrom": [[2.123, 4.342, 12.842], [10.24, 3.962, 9.562], [2.036, 0.614, 9.744], [2.556, 7.418, 8.956], [10.266, 2.729, 10.63], [9.634, 0.122, 18.608], [2.048, 0.667, 8.129], [3.734, 3.728, 6.195], [1.577, 9.589, 10.082], [0.396, 8.59, 7.911], [4.088, 7.032, 8.606], [5.14, 9.681, 7.077], [4.251, 5.845, 7.518], [4.88, 1.509, 12.704], [7.325, 8.302, 13.07], [7.987, 4.27, 12.655], [0.35, 7.253, 10.228], [-0.134, 6.908, 12.887], [7.866, 5.01, 7.806], [4.957, 4.532, 6.88], [5.914, 10.472, 8.278], [8.145, 0.092, 9.531], [1.022, 4.642, 8.769], [4.654, 8.32, 7.816], [6.074, 1.753, 10.412], [6.664, 8.918, 10.567], [7.579, 8.41, 8.107], [7.849, 2.363, 8.546], [9.318, 3.52, 13.231], [9.134, 9.117, 6.035], [8.884, 2.312, 14.206], [1.551, 3.405, 7.857], [7.104, 4.309, 10.157], [1.189, 8.236, 9.26], [6.136, 7.173, 14.898], [9.787, 7.32, 11.442], [4.794, 7.999, 12.494], [7.139, 3.821, 8.626], [3.495, 5.996, 11.781], [9.204, 5.132, 5.663], [2.87, 4.538, 11.42], [6.347, 9.361, 6.001], [3.873, 10.435, 6.404], [2.075, 4.843, 10.0], [5.804, 8.244, 13.734], [7.524, 7.031, 5.92], [6.145, 5.862, 12.02], [0.926, 1.663, 10.295], [2.306, 0.413, 6.545], [3.486, 0.95, 10.4], [7.704, 5.474, 6.258], [7.001, 9.549, 9.101], [0.225, 5.644, 6.051], [2.143, 3.384, 6.315], [7.676, 8.526, 6.482], [5.615, 3.677, 8.097], [6.231, 4.824, 5.851], [2.024, 1.841, 5.812], [5.001, 6.838, 9.904], [10.466, 3.284, 12.133], [0.423, 7.21, 5.595], [0.58, 5.734, 7.645], [1.295, 9.807, 5.88], [1.266, 4.502, 5.486], [0.193, 8.676, 6.32], [4.883, 6.72, 11.509], [7.48, 5.195, 11.421], [7.619, 1.562, 9.941], [8.576, 6.304, 11.058], [7.704, 9.288, 11.808], [4.001, 3.417, 11.082], [4.608, 1.887, 11.166], [9.653, 6.688, 22.419], [9.737, 7.83, 18.652], [7.904, 9.441, 24.192], [6.156, 8.152, 23.813], [4.402, 8.256, 16.922], [2.658, 4.168, 22.229], [4.001, 0.881, 16.749], [4.407, 1.758, 24.251], [7.954, 4.696, 15.978], [2.261, 7.892, 18.285], [7.946, 5.315, 20.555], [9.66, 2.909, 23.817], [0.905, 0.324, 22.718], [6.161, 4.16, 22.232], [0.909, 1.758, 24.246], [7.924, 8.039, 20.367], [0.883, 0.066, 20.546], [9.762, 2.62, 18.516], [9.654, 8.153, 23.811], [9.67, 3.962, 20.114], [4.401, 9.442, 24.187], [7.905, 7.0, 24.239], [4.409, 2.719, 20.368], [5.497, 2.74, 15.287], [4.471, 5.259, 20.443], [4.421, 0.018, 20.532], [7.905, 5.569, 22.713], [9.644, 9.233, 20.131], [7.878, 0.069, 20.547], [8.791, 2.124, 10.878], [6.148, 9.113, 20.142], [7.55, 10.434, 15.668], [2.59, 9.103, 20.132], [4.402, 7.002, 24.239], [4.405, 4.197, 24.184], [2.709, 3.906, 20.12], [0.822, 6.596, 19.005], [0.901, 9.443, 24.183], [4.404, 5.571, 22.713], [4.388, 1.22, 18.862], [2.566, -0.032, 18.623], [7.909, 1.756, 24.254], [4.406, 0.324, 22.725], [0.907, 4.199, 24.18], [6.386, 3.741, 16.766], [6.159, 9.411, 22.234], [2.656, 6.69, 22.415], [6.16, 2.906, 23.819], [2.658, 1.438, 22.43], [0.978, 1.676, 16.693], [6.155, 6.684, 22.422], [0.966, 2.792, 20.292], [2.653, 9.414, 22.229], [9.658, 4.163, 22.229], [2.658, 2.91, 23.815], [6.158, 1.435, 22.437], [6.136, 3.927, 20.123], [8.004, 7.361, 16.78], [9.656, 1.439, 22.433], [7.907, 0.321, 22.726], [0.834, 5.307, 20.612], [7.903, 2.274, 16.892], [6.228, -0.044, 18.536], [2.654, 8.154, 23.808], [5.377, 9.617, 14.484], [7.955, 1.359, 18.779], [0.904, 5.573, 22.707], [7.91, 4.197, 24.187], [9.649, 9.414, 22.232], [0.908, 1.358, 18.819], [8.03, 6.648, 18.825], [0.906, 7.003, 24.235], [6.269, 7.734, 18.593], [9.964, 4.583, 14.283], [1.402, 5.939, 14.242], [4.329, 6.48, 18.373], [2.449, 5.299, 18.657], [5.979, 2.541, 18.469], [2.341, 7.955, 15.03], [7.896, 2.782, 20.206], [6.47, 8.989, 16.562], [9.708, 5.27, 18.54], [6.492, 5.122, 18.447], [0.921, 7.99, 20.497], [6.559, 1.172, 14.104], [9.828, 3.156, 16.228], [2.77, 2.55, 18.485], [10.446, 6.686, 15.642], [4.438, 4.54, 16.909], [2.694, 9.318, 16.412], [8.524, 6.507, 14.9], [9.215, 8.839, 11.451], [3.136, 2.883, 16.186], [4.304, 8.023, 20.11], [1.581, 4.214, 15.784], [7.503, 0.273, 12.348]]}, "run_times": ["melt and quench of 2 cells with the learned potential PET-MAD, 64 runs (168 atoms): 2,114 to 5,692 s each on 4 vCPUs (AMD EPYC, Intel Xeon).", "r²SCAN relaxation, 128 runs (168 atoms): 595 to 18,327 s each on 16 vCPUs (AMD EPYC, Intel Xeon).", "HSE06 single point, 4 runs (168 atoms): 548 to 1,435 s each on 16 vCPUs (AMD EPYC, Intel Xeon)."]}